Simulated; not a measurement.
{"formula": "Cu12Sb4S13", "space_group": "I-43m", "property": "relaxed structure and ground state", "method": {"name": "r²SCAN+rVV10", "program": "dft", "spin_orbit_shift_from": {"band gap": "r²SCAN+rVV10+SOC", "formation energy": "r²SCAN+rVV10+SOC"}, "in_general": "The crystal is relaxed with density functional theory in a plane-wave PAW code, using r²SCAN+rVV10, with spin. That is r²SCAN, a meta-GGA functional, with the nonlocal rVV10 term for dispersion forces. DFT starts from a learned potential's guess (PET-MAD or PET-OMat) where that lies near the starting structure, and from the starting structure too where the guess goes far. A few collinear magnetic orders are tried wherever a moment survives, and the relaxation keeps the starting symmetry unless such an order lowers it. All this is at 0 K, for perfectly ordered crystals, without zero-point energy, spin–orbit coupling or a Hubbard U.", "caveats": ["The ground state's runs didn't search the filling of the open d or f shell, so a state of lower energy, perhaps with a gap, may have been missed."]}, "structure": {"cell": {"a": 10.248}, "sites": [["Cu", "12d", 0.25, 0.5, 0], ["Cu", "12e", 0.2221, 0, 0], ["Sb", "8c", 0.227, 0.227, 0.227], ["S", "2a", 0, 0, 0], ["S", "24g", 0.1166, 0.1166, 0.635]], "relaxed_in": "r²SCAN+rVV10", "starting_structure": "a measured one from the Crystallography Open Database", "before_relaxation": {"space_group": "I-43m", "cell": {"a": 10.329}, "sites": [["Cu", "12d", 0.25, 0.5, 0], ["Cu", "12e", 0.2178, 0, 0], ["Sb", "8c", 0.2313, 0.2313, 0.2313], ["S", "2a", 0, 0, 0], ["S", "24g", 0.116, 0.116, 0.6369]]}}, "values": {"volume_Å3_per_atom": 18.56, "density_g_per_cm3": 5.14, "formation_energy_eV_per_atom": -0.309, "cohesive_energy_eV_per_atom": 3.78, "band_gap_eV": 0.0, "formation_energy_with_spin_orbit_eV_per_atom": -0.307, "band_gap_with_spin_orbit_eV": 0.0, "magnetic_order": "ferromagnetic", "net_spin_moment_μB_per_formula_unit": 1.95, "largest_atomic_spin_moment_μB": 0.15}, "measured": ["Measured at 295 K: a = 10.329 Å (Pfitzner et al., Acta Crystallographica B, 1997; COD 2101864). The relaxed volume is 2.3% smaller. In the measured cell, the relaxed fractional coordinates put every atom within 0.08 Å of its measured place."], "notes_on_the_results": {"notes": ["Relaxed Cu₁₂Sb₄S₁₃: space group I-43m, 29 atoms in the primitive cell, 18.56 Å³ per atom, 5.14 g/cm³", "Neighbours: Cu1 has 4 S at 2.28 Å [CuS₄ tetrahedron]. Cu2 has 3 S (2 at 2.24 and 1 at 2.28 Å) [distorted CuS₃ trigonal plane]. Sb has 3 S at 2.46 Å [SbS₃ trigonal pyramid]. S1 has 6 Cu at 2.28 Å. S2 has 3 Cu (1 at 2.24 and 2 at 2.28 Å) and 1 Sb at 2.46 Å. The shortest Cu–Cu distance is 3.22 Å and Cu–Sb 3.29 Å.", "Formation energy: −0.309 eV per atom, from fcc Cu (space group Fm-3m), rhombohedral Sb (space group R-3m) and orthorhombic S₈ (space group Fddd).", "Magnetism: ferromagnetic, with a net moment of 1.95 μB per formula unit (μ₀M = 0.042 T). The moments within atomic spheres, whose radii are about 0.4 of each atom's shortest bond and so grow with it, are Cu1 0.15, Cu2 0.04, S2 0.04 μB. DFT often gives a metal weak moments that the real one lacks, so these may not be real.", "This is the lowest state found from 14 collinear starts. On the structure relaxed from parallel spins, rougher runs with fewer k-points give the states these energies in meV per magnetic atom: parallel, 0; no moments, +4.4. With the full k-points, and relaxed only where that promised a gain, the best other state lies 5.5 meV per magnetic atom higher. The atoms that count as magnetic here are half of the Cu.", "Band gap (r²SCAN+rVV10): none, so it is a metal. Its Fermi level lies about 0.2 eV below a gap of about 1.2 eV, with 2 holes between them for every 29 atoms. The density of states at the Fermi level, averaged over about 0.1 eV, is 0.60 per eV per atom. Its spin polarisation is 62%, in favour of the minority spin. It is on the verge of being a half-metal, and isn't counted as one: the majority spin has a gap of 1.40 eV, with the Fermi level within 0.05 eV of its lower edge.", "In r²SCAN+rVV10 it is a metal with spin–orbit coupling and without it. The coupling raises the density of states at the Fermi level by 0.01 per eV per atom, to 0.61.", "Spin moments in μB with the coupling (and without it, on the same k-mesh), started from the ground state's own along c: net 1.83 (1.89) per formula unit. Orbital moments aren't counted.", "In r²SCAN+rVV10 the coupling raises the formation energy by 0.002 eV per atom, to −0.307."]}, "run_times": {"this_calculation": ["r²SCAN+rVV10 single point, 3 runs (29 atoms): from 56 s (4×4×4 k-mesh, light settings) to 3.3 min (3×3×3 k-mesh, spin-polarised) on 4 vCPUs (Intel Xeon), summing to 5.6 min.", "r²SCAN+rVV10 single point, 19 runs: from 17 s (29 atoms, 3×3×3 k-mesh, spin-polarised, light settings) to 3.2 min (58 atoms, 32 k-points, spin-polarised, light settings) on 16 vCPUs, summing to 30 min.", "r²SCAN+rVV10 relaxation (29 atoms, 5×5×5 k-mesh, spin-polarised, 6 steps): 3.2 min on 16 vCPUs (AMD EPYC).", "r²SCAN+rVV10 single point with band energies, 3 runs (29 atoms, 6×6×6 k-mesh, spin-polarised): from 1.7 min (bands at 31 k-points) to 2.2 min (bands at 29 k-points) on 16 vCPUs (AMD EPYC), summing to 5.9 min.", "r²SCAN+rVV10 single point with density of states (29 atoms, 32 k-points, 256-point k-mesh for the density of states, spin-polarised): 85 s on 16 vCPUs (Intel Xeon).", "r²SCAN+rVV10+SOC single point with density of states (29 atoms, 32 k-points, 256-point k-mesh for the density of states): 11 min on 16 vCPUs (AMD EPYC).", "Together these used 14 vCPU-hours."]}}